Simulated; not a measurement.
{"formula": "C12H11N5O2S", "space_group": "P-1", "property": "electric field gradients and quadrupole couplings", "method": {"name": "r²SCAN+rVV10", "program": "dft", "known_error": "In our tests on 74 crystals, 83 quadrupole couplings of various elements lay typically 10% from the measured ones, and within 25% four times in five, though small ones can be far off."}, "notes": ["The gradients are for atoms at rest. Vzz is the tensor's principal value of largest size. A coupling is the size of eQVzz/h, for the isotope's tabulated quadrupole moment Q (Stone, IAEA, INDC(NDS)-0833, 2021). A site's number counts its element's sites in the structure's order.", "Our tests had no ²H, and no ¹⁴N in a molecule. Where water or a CH₃, NH₃ or NH₄ group turns, a measured coupling is an average, and can be far smaller.", "The remaining notes are on the crystal's structure and ground state.", "In a crystal of molecules, the gap in r²SCAN+rVV10 was typically 35 to 45% narrower than by G₀W₀ in our tests."], "caution": "Some of these results are doubtful; see the notes after them.", "values": {"sites": {"C1": {"Vzz_1e21_V_per_m2": -1.58, "asymmetry": 0.9}, "C2": {"Vzz_1e21_V_per_m2": 2.0, "asymmetry": 0.19}, "C3": {"Vzz_1e21_V_per_m2": -2.42, "asymmetry": 0.27}, "C4": {"Vzz_1e21_V_per_m2": 2.84, "asymmetry": 0.1}, "C5": {"Vzz_1e21_V_per_m2": -1.93, "asymmetry": 0.54}, "C6": {"Vzz_1e21_V_per_m2": 2.9, "asymmetry": 0.15}, "C7": {"Vzz_1e21_V_per_m2": -3.65, "asymmetry": 0.09}, "C8": {"Vzz_1e21_V_per_m2": 3.6, "asymmetry": 0.75}, "C9": {"Vzz_1e21_V_per_m2": 4.34, "asymmetry": 0.03}, "C10": {"Vzz_1e21_V_per_m2": -2.99, "asymmetry": 0.72}, "C11": {"Vzz_1e21_V_per_m2": 2.34, "asymmetry": 0.26}, "C12": {"Vzz_1e21_V_per_m2": -2.8, "asymmetry": 0.34}, "H1": {"Vzz_1e21_V_per_m2": 2.87, "asymmetry": 0.09, "isotope": "2H", "quadrupole_coupling_size_MHz": 0.198, "highest_NQR_line_MHz": 0.153}, "H2": {"Vzz_1e21_V_per_m2": 2.81, "asymmetry": 0.09, "isotope": "2H", "quadrupole_coupling_size_MHz": 0.194, "highest_NQR_line_MHz": 0.15}, "H3": {"Vzz_1e21_V_per_m2": 2.66, "asymmetry": 0.08, "isotope": "2H", "quadrupole_coupling_size_MHz": 0.184, "highest_NQR_line_MHz": 0.141}, "H4": {"Vzz_1e21_V_per_m2": 2.68, "asymmetry": 0.08, "isotope": "2H", "quadrupole_coupling_size_MHz": 0.185, "highest_NQR_line_MHz": 0.142}, "H5": {"Vzz_1e21_V_per_m2": 2.84, "asymmetry": 0.07, "isotope": "2H", "quadrupole_coupling_size_MHz": 0.196, "highest_NQR_line_MHz": 0.15}, "H6": {"Vzz_1e21_V_per_m2": 2.69, "asymmetry": 0.08, "isotope": "2H", "quadrupole_coupling_size_MHz": 0.186, "highest_NQR_line_MHz": 0.143}, "H7": {"Vzz_1e21_V_per_m2": 2.85, "asymmetry": 0.08, "isotope": "2H", "quadrupole_coupling_size_MHz": 0.197, "highest_NQR_line_MHz": 0.152}, "H8": {"Vzz_1e21_V_per_m2": 2.6, "asymmetry": 0.08, "isotope": "2H", "quadrupole_coupling_size_MHz": 0.18, "highest_NQR_line_MHz": 0.138}, "H9": {"Vzz_1e21_V_per_m2": 1.84, "asymmetry": 0.23, "isotope": "2H", "quadrupole_coupling_size_MHz": 0.127, "highest_NQR_line_MHz": 0.102}, "H10": {"Vzz_1e21_V_per_m2": 2.78, "asymmetry": 0.09, "isotope": "2H", "quadrupole_coupling_size_MHz": 0.192, "highest_NQR_line_MHz": 0.148}, "H11": {"Vzz_1e21_V_per_m2": 2.9, "asymmetry": 0.08, "isotope": "2H", "quadrupole_coupling_size_MHz": 0.201, "highest_NQR_line_MHz": 0.154}, "O1": {"Vzz_1e21_V_per_m2": 17.4, "asymmetry": 0.67, "isotope": "17O", "quadrupole_coupling_size_MHz": 10.8, "highest_NQR_line_MHz": 3.02}, "O2": {"Vzz_1e21_V_per_m2": 13.7, "asymmetry": 0.17, "isotope": "17O", "quadrupole_coupling_size_MHz": 8.46, "highest_NQR_line_MHz": 2.52}, "N1": {"Vzz_1e21_V_per_m2": -5.33, "asymmetry": 0.5, "Vzz_axis": "at 89° to its shortest bond (to N)", "isotope": "14N", "quadrupole_coupling_size_MHz": 2.63, "highest_NQR_line_MHz": 2.31}, "N2": {"Vzz_1e21_V_per_m2": -9.23, "asymmetry": 0.58, "Vzz_axis": "at 35° to its shortest bond (to C)", "isotope": "14N", "quadrupole_coupling_size_MHz": 4.56, "highest_NQR_line_MHz": 4.08}, "N3": {"Vzz_1e21_V_per_m2": -7.75, "asymmetry": 0.49, "Vzz_axis": "at 66° to its shortest bond (to N)", "isotope": "14N", "quadrupole_coupling_size_MHz": 3.83, "highest_NQR_line_MHz": 3.34}, "N4": {"Vzz_1e21_V_per_m2": -8.19, "asymmetry": 0.93, "Vzz_axis": "at 46° to its shortest bond (to N)", "isotope": "14N", "quadrupole_coupling_size_MHz": 4.05, "highest_NQR_line_MHz": 3.97}, "N5": {"Vzz_1e21_V_per_m2": 7.12, "asymmetry": 0.75, "Vzz_axis": "at 79° to the line to its nearest atom, an H", "isotope": "14N", "quadrupole_coupling_size_MHz": 3.52, "highest_NQR_line_MHz": 3.3}, "S": {"Vzz_1e21_V_per_m2": 20.9, "asymmetry": 0.73, "isotope": "33S", "quadrupole_coupling_size_MHz": 35.1, "highest_NQR_line_MHz": 19.0}}}, "structure": {"cell": {"a": 7.184, "b": 8.491, "c": 10.707, "alpha": 88.05, "beta": 79.96, "gamma": 78.01}, "sites": [["C", "2i", 0.0198, 0.0529, 0.2835], ["C", "2i", 0.0336, 0.219, 0.46], ["C", "2i", 0.0505, 0.1429, 0.8718], ["C", "2i", 0.0711, 0.834, 0.6217], ["C", "2i", 0.0869, 1.0003, 0.8047], ["C", "2i", 0.2181, 0.99, 0.2745], ["C", "2i", 0.2322, 0.1593, 0.4465], ["C", "2i", 0.2335, 0.2454, 0.0212], ["C", "2i", 0.2719, 0.3444, 0.5966], ["C", "2i", 0.3125, 0.3729, 0.9449], ["C", "2i", 0.3233, 0.0421, 0.355], ["C", "2i", 0.467, 0.5221, 0.1779], ["H", "2i", 0.0408, 0.6964, 0.4653], ["H", "2i", 0.0593, 0.7485, 0.126], ["H", "2i", 0.0994, 0.301, 0.0816], ["H", "2i", 0.163, 0.3191, 0.6754], ["H", "2i", 0.2263, 0.79, 0.6092], ["H", "2i", 0.2081, 0.4471, 0.5427], ["H", "2i", 0.2906, 0.9027, 0.2013], ["H", "2i", 0.3369, 0.182, 0.0785], ["H", "2i", 0.3331, 0.7078, 0.8291], ["H", "2i", 0.3945, 0.3722, 0.6323], ["H", "2i", 0.4769, -0.004, 0.3481], ["O", "2i", 0.3495, 0.2077, 0.5169], ["O", "2i", 0.4997, 0.3387, 0.885], ["N", "2i", 0.1956, 0.1261, 0.9394], ["N", "2i", 0.2262, 0.5181, 0.9257], ["N", "2i", 0.2506, 0.9077, 0.8372], ["N", "2i", 0.3169, 0.9838, 0.9183], ["N", "2i", 0.3639, 0.5827, 0.8486], ["S", "2i", 0.2599, 0.5021, 0.2633]], "relaxed_in": "r²SCAN+rVV10", "starting_structure": "a measured one from the Crystallography Open Database"}, "ground_state": {"method": "r²SCAN+rVV10", "program": "dft", "energy_above_hull_meV_per_atom": 298, "magnetic_order": "none"}, "notes_on_the_results": {"notes": ["By Löwdin's projections, N2's p orbital along the axis of Vzz holds 1.55 electrons, and the two across it 1.10 each on average; N3's p orbital along the axis of Vzz holds 1.49 electrons, and the two across it 1.14 each on average; N4's p orbital along the axis of Vzz holds 1.46 electrons, and the two across it 1.07 each on average. These counts move charge from anions to cations, so they compare only between sites with like neighbours, and to about 0.03 electron. In our tests such counts followed large changes of a gradient, but not always those of about 10%.", "Where the asymmetry is near 1, Vzz's sign and axis say little.", "The remaining notes are on the crystal's structure and ground state.", "Its volume ends 6% smaller than in the measured structure from which it began. The calculation leaves out thermal and zero-point expansion."]}, "run_times": {"this_property": ["r²SCAN+rVV10 single point with electric field gradients (62 atoms, 72 k-points): 23 s on 16 vCPUs (AMD EPYC).", "r²SCAN+rVV10 single point (62 atoms, 72 k-points): 55 s on 16 vCPUs (Intel Xeon).", "Together these used 21 vCPU-minutes."]}}